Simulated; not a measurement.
{"formula": "Ba3V2O8", "space_group": "R-3m", "property": "the optical frequencies, with the atoms that move in each", "method": {"name": "lattice dynamics at Γ, starting from the crystal as relaxed in PBE+U (U = 2.4 eV on V)", "program": "our DFT code", "run_in": "PBE+U", "as_run": ["Our DFT code calculated the vibrations at Γ by perturbation theory in PBE+U, for the relaxed crystal."], "in_general": "The harmonic frequencies at the zone centre of the primitive cell are calculated in the ground state's own method and magnetic order, for a metal or an insulator. They leave out the longitudinal shift, anharmonicity and the rest of the zone, so they can't show that a crystal is stable. Against 15 or more crystals' measurements, r²SCAN's and HSE06's highest frequency was typically 2 or 3% off, more if soft. Our DFT code gives the force constants, or VASP the forces on displaced atoms, from which our own scripts take them. The scripts impose the crystal's symmetry and the acoustic sum rule, and find the modes."}, "notes": ["Our DFT code calculated the vibrations at Γ by perturbation theory in PBE+U, for the relaxed crystal."], "structure": {"cell": {"a": 5.862, "c": 21.393}, "sites": [["Ba", "3a", 0, 0, 0], ["Ba", "6c", 0, 0, 0.2052], ["V", "6c", 0, 0, 0.407], ["O", "6c", 0, 0, 0.3271], ["O", "18h", 0.1607, 0.8393, 0.566]], "relaxed_in": "PBE+U (U = 2.4 eV on V)", "starting_structure": "a measured one from the Crystallography Open Database"}, "values": {"lowest_optical_vibration_at_Γ_in_cm⁻¹": 31, "highest_vibration_at_Γ_without_the_longitudinal_shift_in_cm⁻¹": 840}, "notes_on_the_results": {"notes": ["Optical vibrations at Γ in cm⁻¹, each with the element that has the largest share of its kinetic energy: 31 (×2, 68% Ba), 61 (100% O), 85 (×2, 50% Ba), 91 (×2, 99% Ba), 94 (100% O), 101 (95% Ba), 117 (×2, 59% O), 126 (99% Ba), 147 (37% Ba), 154 (×2, 79% O), 155 (×2, 98% O), 171 (51% V), 311 (×2, 99% O), 332 (×2, 91% O), 341 (×2, 81% O), 359 (78% O), 366 (×2, 79% O), 402 (90% O), 758 (×2, 64% O), 762 (×2, 63% O), 788 (75% O), 812 (67% O), 827 (98% O), 840 (92% O). In a polar crystal these are the transverse frequencies.", "Each element's frequency in cm⁻¹, if one of its atoms moved in every primitive cell, all in step, with the other atoms held, as a root mean square over sites and directions: Ba 91, V 498 and O 450. The root mean square of all the frequencies at Γ, with the three acoustic ones as zero, is 406 cm⁻¹."]}, "run_times": {"this_calculation": ["Our DFT code, PBE+U DFPT Γ-point phonons with their ground state (13 atoms, 50 k-points): 25 s on 16 vCPUs (AMD EPYC)."]}}